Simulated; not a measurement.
{"formula": "SrPmAgTe3", "space_group": "P2_1/m", "property": "band gap", "method": {"name": "HSE06, without phonons or spin–orbit coupling, but for the values that name the coupling", "program": "our DFT code", "known_error": "In our tests on 80 compounds of Cu or Ag, HSE06 missed the measured gap by 0.35 eV on average, and was usually too narrow."}, "notes": ["Real 4f levels can lie within the gap, and absorb light below it.", "Coordinates of k are in the reciprocal axes of the conventional cell.", "The remaining notes are on the crystal's structure and ground state.", "Pm is calculated as trivalent, with its 4f electrons held in the core, so their moment and levels are left out. Its PAW file is pslibrary's, regenerated with an added f projector that was set by agreement with VASP.", "The ground state's values with spin–orbit coupling are our DFT code's without it, plus the changes that VASP finds in r²SCAN, since our DFT code can't add it with our PAW files that hold 4f electrons in the core."], "caution": "The crystal's structure or ground state is in some doubt; see the notes after the results.", "structure": {"cell": {"a": 9.048, "b": 4.441, "c": 9.961, "beta": 103.81}, "sites": [["Ag", "2e", 0.0819, 0.25, 0.0807], ["Sr", "2e", 0.1932, 0.25, 0.7462], ["Pm", "2e", 0.6778, 0.25, 0.668], ["Te", "2e", 0.0897, 0.25, 0.368], ["Te", "2e", 0.5687, 0.25, 0.3389], ["Te", "2e", 0.7483, 0.25, 0.9885]], "relaxed_in": "r²SCAN+rVV10", "starting_structure": "a calculated one from the Alexandria database"}, "values": {"band_gap_eV": 1.15, "gap_type": "indirect", "valence_top_at": "Γ", "conduction_bottom_at": "zone-boundary point k = (0, 0, 0.5)", "least_direct_gap_eV": 1.22, "least_direct_gap_at": "Γ", "band_gap_with_spin_orbit_eV": 0.99, "least_direct_gap_with_spin_orbit_eV": 1.07}, "ground_state": {"method": "r²SCAN+rVV10", "program": "our DFT code", "energy_above_hull_meV_per_atom": 0, "band_gap_eV": 0.8, "band_gap_with_spin_orbit_eV": 0.63, "magnetic_order_without_4f_moments": "none"}, "notes_on_the_results": {"notes": ["The gap with spin–orbit coupling is HSE06's, less the 0.16 eV that the coupling takes from the gap in VASP's r²SCAN on this structure. That is only an estimate, and may be too wide, since VASP's band edges weren't searched for. The least direct gap with it is estimated in the same way. The coupling can't be added in our DFT code, since our PAW files with 4f electrons in the core are only scalar-relativistic.", "The remaining notes are on the crystal's structure and ground state.", "The ground state's band edges weren't searched for again with spin–orbit coupling, so its gap with that may be too wide."]}, "run_times": {"this_property": ["Our DFT code, HSE06 single point with band energies (12 atoms, 48 k-points, bands at 4 k-points): 3.1 min on 32 vCPUs (Intel Xeon).", "Our DFT code, HSE06 single point (12 atoms, 48 k-points): 2.0 min on 32 vCPUs (Intel Xeon).", "Together these used 2.7 vCPU-hours."]}}